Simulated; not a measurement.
{"material": "Nb₃Pt on H-terminated diamond(110)", "family": "contacts to diamond", "design": {"semiconductor": "diamond", "face": "(110)", "contact": "Nb3Pt", "termination": "H"}, "name": "Nb₃Pt on H-terminated diamond(110)", "semiconductor": "diamond", "semiconductor_face": "(110)", "contact": "Nb3Pt", "contact_structure": "relaxed from COD 1538015", "contact_space_group": "Pm-3n", "spin": "none, so any magnetic order is left out", "terminating_element": "H", "segregated_element": null, "method": "Periodic cells of alternating semiconductor and contact, each with two interfaces and its own orientation of the contact, which takes the strain. The learned potential PET-MAD chose each cell's endings and arrangement. Our DFT code then relaxed all but the semiconductor's middle in r²SCAN (PAW, 480 eV). A barrier joins r²SCAN's Fermi level to the bulk's HSE06 band edges through the electrostatic potential in that middle, with spin–orbit coupling in the valence edge. It and the interface energy are means of the cell's two interfaces. The interface energy is against the bulk semiconductor and the strained contact, whose strain energy is the learned potential's, at the chemical potentials given, which are in the middle of any range that is left free, and against the pure element for any added atoms. That with no reservoir has each cell at the potentials that favour it least, of those that the two crystals allow. A relaxation has settled once its forces are under 0.12 eV/Å and the next step promises under 0.03 eV, or once they are under 0.35 eV/Å and two steps have gained under 0.03 eV.", "check_against_measurements": {"summary": "This method failed its comparison with measurements on such contacts. Against published hole barriers of 38 contacts on bare or terminated diamond, it was 0.62 eV off (root mean square), and 0.31 eV too high on average. The difference between two contacts or terminations was 0.66 eV off, which ties with the 0.67 eV of predicting none. Compounds and interface energies are unchecked. That comparison came before terminated faces were made to keep their order, and a rerun of most of those cases was no better. The calculated gap is 5.30 eV, against a measured 5.47 (as quoted by Baumann and Nemanich, Journal of Applied Physics 83, 2072, 1998). So these values are this method's, and aren't known to be a real contact's.", "properties": {}}, "notes": ["every interface is clean and at 0 K; the search lets the outer 3 to 4 Å of each crystal mix, which for a reactive metal can take up most or all of the contact, as that may be only 11 Å thick", "the search is short and can miss the lowest arrangement, and the barriers have no image lowering or band bending", "the k-mesh is shifted to leave out the zone's centre, so states at a band's very edge aren't sampled; a negative barrier means that the Fermi level lies in the band, and its size is rough", "VASP supplied the band edges' small steps from the k-mesh to the true extrema, and the spin–orbit shift", "each face has one terminating atom for each of its outer atoms, and the search favoured arrangements that keep that layer on it under the contact"], "caution": "Some of these results are doubtful; see the notes after them.", "electron_barrier_eV": 4.82, "hole_barrier_eV": 0.48, "hse06_band_gap_eV": 5.3, "interface_energy_J_per_m2": 1.5, "interface_energy_with_no_reservoir_J_per_m2": 1.69, "values_are": "means over the cells", "cells_without_a_result": 0, "barrier_standard_error_eV": 0.08, "barrier_standard_error_is": "from the 0.14 eV by which such a contact's cells usually scatter", "chemical_potentials_against_the_elements_eV": {"C": 0.0, "Nb": -0.3, "Pt": -0.91}, "cells": [{"contact_face": "(110)", "contact_strains_percent": [-2.6, -2.6], "area_angstrom2": 35.9, "formula": "C128H16Nb18Pt8", "electron_barrier_eV": 4.82, "hole_barrier_eV": 0.48, "interface_energy_J_per_m2": 1.42, "k_mesh": [6, 4, 1], "largest_force_eV_per_angstrom": 0.212, "relaxation_settled": true, "thickest_mixed_layer_angstrom": 0.0, "contact_atoms": 26, "contact_atoms_over_3.6_angstrom_from_the_semiconductors": 25, "structure_from_the_learned_potential": {"lattice_angstrom": [[5.035, 0.0, 0.0], [0.0, 7.121, 0.0], [-1.263, 1.774, 36.699]], "species": ["Nb", "Nb", "Nb", "Nb", "Nb", "Nb", "Pt", "Pt", "H", "H", "H", "H", "H", "H", "H", "H", "C", "C", "C", "C", "C", "C", "C", "C", "C", "C", "C", "C", "C", "C", "C", "C", "C", "C", "C", "C", "C", "C", "C", "C", "C", "C", "C", "C", "C", "C", "C", "C", "C", "C", "C", "C", "C", "C", "C", "C", "C", "C", "C", "C", "C", "C", "C", "C", "C", "C", "C", "C", "C", "C", "C", "C", "C", "C", "C", "C", "C", "C", "C", "C", "C", "C", "C", "C", "C", "C", "C", "C", "C", "C", "C", "C", "C", "C", "C", "C", "C", "C", "C", "C", "C", "C", "C", "C", "C", "C", "C", "C", "C", "C", "C", "C", "C", "C", "C", "C", "C", "C", "C", "C", "C", "C", "C", "C", "C", "C", "C", "C", "C", "C", "C", "C", "C", "C", "C", "C", "C", "C", "C", "C", "C", "C", "C", "C", "H", "H", "H", "H", "H", "H", "H", "H", "Pt", "Pt", "Nb", "Nb", "Nb", "Nb", "Nb", "Nb", "Pt", "Pt", "Nb", "Nb", "Nb", "Nb", "Nb", "Nb", "Pt", "Pt"], "cartesian_positions_angstrom": [[3.792, 2.319, -15.486], [1.273, 3.909, -15.489], [0.016, 6.677, -14.69], [2.533, 6.674, -14.689], [1.273, 2.147, -13.56], [3.789, 4.088, -13.562], [3.794, 1.368, -12.988], [1.271, 4.856, -12.985], [1.261, 4.765, -10.336], [3.782, 1.212, -10.334], [-0.007, 3.237, -10.326], [2.518, 6.798, -10.328], [0.004, 6.789, -10.334], [1.255, 1.201, -10.32], [3.773, 4.772, -10.325], [2.517, 3.244, -10.316], [1.258, 5.356, -9.408], [2.516, 6.21, -9.407], [-0.002, 2.651, -9.403], [3.774, 1.801, -9.406], [2.515, 2.651, -9.398], [1.257, 1.798, -9.403], [0.002, 6.209, -9.408], [3.778, 5.359, -9.403], [1.26, 4.443, -8.177], [3.778, 0.884, -8.182], [2.518, 3.56, -8.172], [5.035, 3.56, -8.173], [3.776, 4.444, -8.176], [0.001, 0.003, -8.184], [1.258, 0.885, -8.178], [2.517, 0.005, -8.18], [1.255, 5.34, -6.918], [-0.003, 6.235, -6.922], [3.778, 1.776, -6.922], [3.772, 5.342, -6.919], [2.512, 6.234, -6.92], [1.261, 1.78, -6.921], [2.52, 2.661, -6.919], [5.036, 2.661, -6.918], [1.26, 0.892, -5.662], [2.517, 3.554, -5.664], [3.775, 0.891, -5.662], [5.033, 3.555, -5.664], [-0.0, 7.126, -5.661], [3.775, 4.445, -5.662], [1.258, 4.442, -5.663], [2.518, 7.123, -5.661], [1.258, 1.78, -4.402], [2.516, 2.67, -4.401], [3.776, 1.783, -4.404], [5.036, 2.669, -4.403], [2.517, 6.233, -4.403], [5.035, 6.234, -4.405], [3.777, 5.34, -4.406], [1.258, 5.339, -4.407], [0.0, 0.0, -3.147], [3.777, 4.451, -3.147], [0.0, 3.561, -3.147], [3.777, 0.89, -3.147], [2.518, 0.0, -3.147], [1.259, 4.451, -3.147], [2.518, 3.561, -3.147], [1.259, 0.89, -3.147], [1.259, 1.78, -1.888], [0.0, 6.231, -1.888], [1.259, 5.341, -1.888], [0.0, 2.67, -1.888], [3.777, 1.78, -1.888], [2.518, 6.231, -1.888], [3.777, 5.341, -1.888], [2.518, 2.67, -1.888], [2.518, 3.561, -0.629], [1.259, 0.89, -0.629], [2.518, 0.0, -0.629], [1.259, 4.451, -0.629], [0.0, 3.561, -0.629], [3.777, 0.89, -0.629], [0.0, 0.0, -0.629], [3.777, 4.451, -0.629], [3.777, 5.341, 0.629], [2.518, 2.67, 0.629], [3.777, 1.78, 0.629], [2.518, 6.231, 0.629], [1.259, 5.341, 0.629], [0.0, 2.67, 0.629], [1.259, 1.78, 0.629], [0.0, 6.231, 0.629], [0.0, 0.0, 1.888], [3.777, 4.451, 1.888], [0.0, 3.561, 1.888], [3.777, 0.89, 1.888], [2.518, 0.0, 1.888], [1.259, 4.451, 1.888], [2.518, 3.561, 1.888], [1.259, 0.89, 1.888], [1.259, 1.78, 3.147], [0.0, 6.231, 3.147], [1.259, 5.341, 3.147], [0.0, 2.67, 3.147], [3.777, 1.78, 3.147], [2.518, 6.231, 3.147], [3.777, 5.341, 3.147], [2.518, 2.67, 3.147], [0.002, 0.002, 4.402], [2.521, 0.0, 4.401], [3.778, 0.894, 4.405], [5.03, 3.558, 4.401], [1.262, 0.892, 4.402], [2.513, 3.56, 4.403], [1.252, 4.45, 4.402], [3.772, 4.45, 4.4], [2.52, 6.23, 5.658], [5.036, 6.228, 5.657], [0.002, 2.672, 5.661], [3.777, 1.785, 5.664], [1.262, 5.341, 5.66], [1.258, 1.78, 5.661], [2.516, 2.671, 5.661], [3.777, 5.34, 5.658], [1.254, 4.451, 6.919], [3.773, 4.452, 6.918], [-0.005, 3.562, 6.919], [2.514, 3.563, 6.919], [5.04, -0.003, 6.918], [1.262, 0.89, 6.921], [2.522, 7.123, 6.916], [3.782, 0.891, 6.922], [5.042, 6.229, 8.18], [2.516, 2.669, 8.179], [3.784, 5.342, 8.178], [1.258, 1.783, 8.18], [1.268, 5.345, 8.177], [0.001, 2.669, 8.179], [3.776, 1.786, 8.18], [2.528, 6.232, 8.178], [0.004, 0.02, 9.41], [1.263, 4.429, 9.401], [1.263, 0.872, 9.409], [3.782, 0.874, 9.409], [2.523, 3.578, 9.41], [3.78, 4.431, 9.406], [0.003, 3.581, 9.409], [2.522, 0.023, 9.408], [0.003, 6.55, 10.33], [3.784, 1.461, 10.331], [1.258, 1.456, 10.334], [1.268, 5.016, 10.323], [3.78, 5.02, 10.327], [2.523, 2.988, 10.332], [2.522, 6.56, 10.341], [0.003, 2.994, 10.339], [2.515, 6.635, 13.014], [5.032, 3.143, 13.016], [-0.002, 5.861, 13.592], [2.516, 3.924, 13.592], [3.788, 1.324, 14.72], [1.271, 1.333, 14.72], [2.528, 5.683, 15.516], [0.011, 4.093, 15.514], [0.011, 6.673, 16.52], [2.53, 3.104, 16.523], [0.009, 2.262, 17.415], [2.527, 0.391, 17.417], [1.274, 4.888, 18.365], [3.791, 4.886, 18.365], [0.009, 0.394, 19.312], [2.527, 2.262, 19.313], [0.012, 3.104, 20.205], [2.529, 6.674, 20.207]]}, "structure_relaxed_in_r2scan": {"lattice_angstrom": [[5.035, 0.0, 0.0], [0.0, 7.121, 0.0], [-1.264, 1.812, 36.671]], "species": ["Nb", "Nb", "Nb", "Nb", "Nb", "Nb", "Pt", "Pt", "H", "H", "H", "H", "H", "H", "H", "H", "C", "C", "C", "C", "C", "C", "C", "C", "C", "C", "C", "C", "C", "C", "C", "C", "C", "C", "C", "C", "C", "C", "C", "C", "C", "C", "C", "C", "C", "C", "C", "C", "C", "C", "C", "C", "C", "C", "C", "C", "C", "C", "C", "C", "C", "C", "C", "C", "C", "C", "C", "C", "C", "C", "C", "C", "C", "C", "C", "C", "C", "C", "C", "C", "C", "C", "C", "C", "C", "C", "C", "C", "C", "C", "C", "C", "C", "C", "C", "C", "C", "C", "C", "C", "C", "C", "C", "C", "C", "C", "C", "C", "C", "C", "C", "C", "C", "C", "C", "C", "C", "C", "C", "C", "C", "C", "C", "C", "C", "C", "C", "C", "C", "C", "C", "C", "C", "C", "C", "C", "C", "C", "C", "C", "C", "C", "C", "C", "H", "H", "H", "H", "H", "H", "H", "H", "Pt", "Pt", "Nb", "Nb", "Nb", "Nb", "Nb", "Nb", "Pt", "Pt", "Nb", "Nb", "Nb", "Nb", "Nb", "Nb", "Pt", "Pt"], "cartesian_positions_angstrom": [[3.792, 2.249, -15.497], [1.274, 3.829, -15.498], [0.016, 6.598, -14.65], [2.533, 6.598, -14.651], [1.27, 2.017, -13.536], [3.787, 4.063, -13.542], [3.788, 1.368, -12.979], [1.268, 4.698, -12.972], [1.258, 4.777, -10.342], [3.777, 1.215, -10.345], [-0.001, 3.238, -10.329], [2.517, 6.808, -10.341], [0.001, 6.806, -10.344], [1.259, 1.206, -10.339], [3.776, 4.779, -10.34], [2.517, 3.238, -10.328], [1.258, 5.366, -9.413], [2.517, 6.218, -9.421], [-0.0, 2.65, -9.408], [3.776, 1.8, -9.414], [2.517, 2.65, -9.407], [1.258, 1.797, -9.416], [-0.0, 6.219, -9.423], [3.776, 5.366, -9.415], [1.259, 4.449, -8.187], [3.776, 0.889, -8.186], [2.518, 3.566, -8.183], [5.034, 3.567, -8.184], [3.775, 4.452, -8.187], [-0.002, 0.004, -8.188], [1.258, 0.886, -8.185], [2.518, 0.004, -8.187], [1.258, 5.34, -6.924], [0.001, 6.235, -6.924], [3.776, 1.78, -6.921], [3.776, 5.344, -6.923], [2.516, 6.234, -6.924], [1.258, 1.778, -6.921], [2.516, 2.669, -6.925], [5.035, 2.67, -6.926], [1.258, 0.888, -5.664], [2.518, 3.558, -5.667], [3.776, 0.891, -5.663], [5.034, 3.559, -5.667], [-0.002, 7.121, -5.663], [3.776, 4.451, -5.666], [1.258, 4.448, -5.667], [2.518, 7.12, -5.663], [1.259, 1.78, -4.406], [2.516, 2.671, -4.406], [3.776, 1.782, -4.405], [5.036, 2.671, -4.407], [2.517, 6.23, -4.405], [5.036, 6.23, -4.405], [3.776, 5.34, -4.407], [1.258, 5.339, -4.408], [0.0, 0.0, -3.147], [3.777, 4.451, -3.147], [0.0, 3.561, -3.147], [3.777, 0.89, -3.147], [2.518, 0.0, -3.147], [1.259, 4.451, -3.147], [2.518, 3.561, -3.147], [1.259, 0.89, -3.147], [1.259, 1.78, -1.888], [0.0, 6.231, -1.888], [1.259, 5.341, -1.888], [0.0, 2.67, -1.888], [3.777, 1.78, -1.888], [2.518, 6.231, -1.888], [3.777, 5.341, -1.888], [2.518, 2.67, -1.888], [2.518, 3.561, -0.629], [1.259, 0.89, -0.629], [2.518, 0.0, -0.629], [1.259, 4.451, -0.629], [0.0, 3.561, -0.629], [3.777, 0.89, -0.629], [0.0, 0.0, -0.629], [3.777, 4.451, -0.629], [3.777, 5.341, 0.629], [2.518, 2.67, 0.629], [3.777, 1.78, 0.629], [2.518, 6.231, 0.629], [1.259, 5.341, 0.629], [0.0, 2.67, 0.629], [1.259, 1.78, 0.629], [0.0, 6.231, 0.629], [0.0, 0.0, 1.888], [3.777, 4.451, 1.888], [0.0, 3.561, 1.888], [3.777, 0.89, 1.888], [2.518, 0.0, 1.888], [1.259, 4.451, 1.888], [2.518, 3.561, 1.888], [1.259, 0.89, 1.888], [1.259, 1.78, 3.147], [0.0, 6.231, 3.147], [1.259, 5.341, 3.147], [0.0, 2.67, 3.147], [3.777, 1.78, 3.147], [2.518, 6.231, 3.147], [3.777, 5.341, 3.147], [2.518, 2.67, 3.147], [-0.002, -0.001, 4.407], [2.518, 0.0, 4.406], [3.776, 0.891, 4.407], [5.036, 3.559, 4.407], [1.258, 0.888, 4.405], [2.518, 3.562, 4.406], [1.258, 4.45, 4.406], [3.778, 4.451, 4.406], [2.516, 6.231, 5.665], [5.036, 6.229, 5.665], [0.001, 2.668, 5.666], [3.776, 1.78, 5.667], [1.259, 5.338, 5.666], [1.26, 1.778, 5.664], [2.517, 2.671, 5.665], [3.775, 5.342, 5.664], [1.259, 4.449, 6.924], [3.778, 4.454, 6.922], [-0.001, 3.559, 6.922], [2.52, 3.562, 6.923], [5.034, -0.003, 6.924], [1.257, 0.89, 6.923], [2.518, 7.122, 6.922], [3.777, 0.891, 6.926], [5.035, 6.228, 8.188], [2.518, 2.669, 8.187], [3.775, 5.346, 8.184], [1.261, 1.781, 8.186], [1.26, 5.344, 8.184], [0.003, 2.666, 8.187], [3.777, 1.786, 8.186], [2.517, 6.23, 8.187], [0.0, 0.018, 9.418], [1.259, 4.435, 9.414], [1.259, 0.871, 9.419], [3.778, 0.873, 9.417], [2.52, 3.585, 9.414], [3.778, 4.438, 9.415], [0.0, 3.585, 9.41], [2.519, 0.022, 9.416], [0.0, 6.549, 10.341], [3.778, 1.462, 10.337], [1.258, 1.458, 10.34], [1.26, 5.022, 10.335], [3.778, 5.026, 10.336], [2.52, 2.997, 10.338], [2.518, 6.554, 10.344], [0.001, 3.0, 10.341], [2.512, 6.512, 12.986], [5.028, 3.177, 12.991], [-0.005, 5.873, 13.554], [2.512, 3.828, 13.551], [3.789, 1.287, 14.666], [1.272, 1.288, 14.666], [2.527, 5.64, 15.51], [0.01, 4.06, 15.51], [0.011, 6.646, 16.471], [2.529, 3.054, 16.469], [0.01, 2.217, 17.39], [2.528, 0.363, 17.39], [1.27, 4.85, 18.342], [3.788, 4.85, 18.342], [0.01, 0.364, 19.295], [2.528, 2.217, 19.295], [0.01, 3.054, 20.217], [2.528, 6.648, 20.213]]}}, {"contact_face": "(100)", "contact_strains_percent": [3.3, -2.6], "area_angstrom2": 53.8, "formula": "C192H24Nb40Pt14", "electron_barrier_eV": 4.78, "hole_barrier_eV": 0.51, "interface_energy_J_per_m2": 1.52, "k_mesh": [4, 4, 1], "largest_force_eV_per_angstrom": 0.14, "relaxation_settled": true, "thickest_mixed_layer_angstrom": 0.0, "contact_atoms": 54, "contact_atoms_over_3.6_angstrom_from_the_semiconductors": 53, "structure_from_the_learned_potential": {"lattice_angstrom": [[0.0, 7.121, 0.0], [-7.553, 0.0, 0.0], [-3.152, 1.777, 41.77]], "species": ["Pt", "Pt", "Nb", "Nb", "Nb", "Nb", "Nb", "Nb", "Pt", "Pt", "Nb", "Nb", "Nb", "Nb", "H", "H", "H", "H", "H", "H", "H", "H", "H", "H", "H", "H", "C", "C", "C", "C", "C", "C", "C", "C", "C", "C", "C", "C", "C", "C", "C", "C", "C", "C", "C", "C", "C", "C", "C", "C", "C", "C", "C", "C", "C", "C", "C", "C", "C", "C", "C", "C", "C", "C", "C", "C", "C", "C", "C", "C", "C", "C", "C", "C", "C", "C", "C", "C", "C", "C", "C", "C", "C", "C", "C", "C", "C", "C", "C", "C", "C", "C", "C", "C", "C", "C", "C", "C", "C", "C", "C", "C", "C", "C", "C", "C", "C", "C", "C", "C", "C", "C", "C", "C", "C", "C", "C", "C", "C", "C", "C", "C", "C", "C", "C", "C", "C", "C", "C", "C", "C", "C", "C", "C", "C", "C", "C", "C", "C", "C", "C", "C", "C", "C", "C", "C", "C", "C", "C", "C", "C", "C", "C", "C", "C", "C", "C", "C", "C", "C", "C", "C", "C", "C", "C", "C", "C", "C", "C", "C", "C", "C", "C", "C", "C", "C", "C", "C", "C", "C", "C", "C", "C", "C", "C", "C", "C", "C", "C", "C", "C", "C", "C", "C", "C", "C", "C", "C", "C", "C", "C", "C", "C", "C", "C", "C", "C", "C", "C", "C", "C", "C", "C", "C", "C", "C", "C", "C", "H", "H", "H", "H", "H", "H", "H", "H", "H", "H", "H", "H", "Nb", "Nb", "Nb", "Nb", "Pt", "Pt", "Nb", "Nb", "Nb", "Nb", "Nb", "Nb", "Pt", "Pt", "Nb", "Nb", "Pt", "Pt", "Nb", "Nb", "Nb", "Nb", "Nb", "Nb", "Pt", "Pt", "Nb", "Nb", "Nb", "Nb", "Nb", "Nb", "Pt", "Pt", "Nb", "Nb", "Nb", "Nb", "Nb", "Nb"], "cartesian_positions_angstrom": [[-1.182, 0.454, -15.84], [-4.96, 4.016, -15.842], [-3.991, 1.332, -15.809], [-0.215, 4.895, -15.807], [-2.148, 3.138, -15.814], [-5.925, 6.698, -15.811], [-6.846, 2.23, -14.341], [-3.069, 5.793, -14.337], [-1.186, 4.0, -13.4], [-4.965, 0.439, -13.4], [-2.089, 1.34, -13.346], [-5.874, 4.899, -13.338], [-4.063, 3.102, -13.354], [-0.278, 6.663, -13.339], [-5.034, 6.807, -10.328], [-1.261, 4.764, -10.334], [-0.007, 3.245, -10.334], [-0.001, 6.824, -10.326], [-6.287, 1.209, -10.328], [-6.296, 4.755, -10.326], [-5.03, 3.253, -10.323], [-2.516, 6.81, -10.326], [-1.253, 1.206, -10.328], [-3.772, 4.764, -10.323], [-2.51, 3.256, -10.322], [-3.78, 1.209, -10.325], [-5.035, 6.213, -9.407], [0.0, 2.657, -9.412], [-7.557, 6.214, -9.409], [-6.294, 1.801, -9.409], [-6.296, 5.363, -9.408], [-1.26, 5.359, -9.414], [-2.517, 6.216, -9.408], [-3.775, 5.361, -9.407], [-2.517, 2.657, -9.406], [-5.034, 2.654, -9.403], [-1.259, 1.803, -9.405], [-3.774, 1.803, -9.405], [-5.035, 0.007, -8.18], [-7.554, 0.009, -8.183], [-2.519, 3.568, -8.179], [-7.552, 3.569, -8.183], [-3.776, 4.452, -8.177], [-6.292, 4.45, -8.18], [-5.034, 3.568, -8.179], [-2.517, 0.007, -8.179], [-6.294, 0.89, -8.181], [-1.259, 0.89, -8.179], [-3.776, 0.89, -8.178], [-1.26, 4.45, -8.182], [-5.035, 6.232, -6.923], [-7.556, 2.674, -6.925], [-5.038, 2.672, -6.921], [0.002, 6.234, -6.925], [-6.294, 5.342, -6.92], [-2.515, 6.233, -6.922], [-2.518, 2.672, -6.922], [-1.26, 1.782, -6.92], [-3.778, 1.782, -6.919], [-1.256, 5.341, -6.922], [-3.774, 5.343, -6.917], [-6.297, 1.782, -6.922], [-6.295, 4.452, -5.662], [-5.036, 0.001, -5.663], [-1.257, 4.45, -5.664], [-7.553, 0.001, -5.664], [0.001, 3.561, -5.664], [-3.776, 4.45, -5.661], [-5.037, 3.564, -5.664], [-3.777, 0.89, -5.663], [-1.259, 0.89, -5.664], [-6.295, 0.89, -5.665], [-2.518, 0.002, -5.663], [-2.517, 3.563, -5.663], [-6.296, 5.34, -4.403], [-5.038, 6.232, -4.405], [-7.552, 2.672, -4.405], [-5.034, 2.672, -4.406], [-7.554, 6.233, -4.406], [-1.259, 5.34, -4.404], [-1.256, 1.78, -4.404], [-3.778, 5.341, -4.404], [-6.293, 1.78, -4.405], [-2.518, 6.232, -4.405], [-2.516, 2.672, -4.405], [-3.775, 1.78, -4.404], [0.0, 0.0, -3.147], [-1.259, 4.451, -3.147], [0.0, 3.561, -3.147], [-1.259, 0.89, -3.147], [-5.036, 0.0, -3.147], [-6.294, 4.451, -3.147], [-5.036, 3.561, -3.147], [-6.294, 0.89, -3.147], [-2.518, 0.0, -3.147], [-3.777, 4.451, -3.147], [-2.518, 3.561, -3.147], [-3.777, 0.89, -3.147], [-6.294, 1.78, -1.888], [0.0, 6.231, -1.888], [-6.294, 5.341, -1.888], [0.0, 2.67, -1.888], [-3.777, 1.78, -1.888], [-5.036, 6.231, -1.888], [-3.777, 5.341, -1.888], [-5.036, 2.67, -1.888], [-1.259, 1.78, -1.888], [-2.518, 6.231, -1.888], [-1.259, 5.341, -1.888], [-2.518, 2.67, -1.888], [-5.036, 3.561, -0.629], [-6.294, 0.89, -0.629], [-5.036, 0.0, -0.629], [-6.294, 4.451, -0.629], [-2.518, 3.561, -0.629], [-3.777, 0.89, -0.629], [-2.518, 0.0, -0.629], [-3.777, 4.451, -0.629], [0.0, 3.561, -0.629], [-1.259, 0.89, -0.629], [0.0, 0.0, -0.629], [-1.259, 4.451, -0.629], [-3.777, 5.341, 0.629], [-5.036, 2.67, 0.629], [-3.777, 1.78, 0.629], [-5.036, 6.231, 0.629], [-1.259, 5.341, 0.629], [-2.518, 2.67, 0.629], [-1.259, 1.78, 0.629], [-2.518, 6.231, 0.629], [-6.294, 5.341, 0.629], [-7.553, 2.67, 0.629], [-6.294, 1.78, 0.629], [-7.553, 6.231, 0.629], [-2.518, 0.0, 1.888], [-3.777, 4.451, 1.888], [-2.518, 3.561, 1.888], [-3.777, 0.89, 1.888], [0.0, 0.0, 1.888], [-1.259, 4.451, 1.888], [0.0, 3.561, 1.888], [-1.259, 0.89, 1.888], [-5.036, 0.0, 1.888], [-6.294, 4.451, 1.888], [-5.036, 3.561, 1.888], [-6.294, 0.89, 1.888], [-1.259, 1.78, 3.147], [-2.518, 6.231, 3.147], [-1.259, 5.341, 3.147], [-2.518, 2.67, 3.147], [-6.294, 1.78, 3.147], [-7.553, 6.231, 3.147], [-6.294, 5.341, 3.147], [-7.553, 2.67, 3.147], [-3.777, 1.78, 3.147], [-5.036, 6.231, 3.147], [-3.777, 5.341, 3.147], [-5.036, 2.67, 3.147], [-7.552, 3.56, 4.405], [0.002, 0.0, 4.401], [-6.294, 4.453, 4.405], [-3.778, 4.452, 4.405], [-1.259, 4.451, 4.404], [-1.257, 0.891, 4.404], [-2.518, 3.56, 4.404], [-3.777, 0.892, 4.405], [-6.292, 0.89, 4.404], [-5.037, 3.559, 4.408], [-2.517, 0.0, 4.403], [-5.034, -0.001, 4.404], [-7.552, 2.671, 5.664], [-6.296, 5.344, 5.662], [-0.001, 6.233, 5.66], [-6.294, 1.781, 5.662], [-1.258, 5.342, 5.662], [-2.514, 2.67, 5.664], [-3.777, 5.343, 5.664], [-5.036, 2.67, 5.667], [-2.517, 6.231, 5.662], [-1.255, 1.779, 5.663], [-3.776, 1.782, 5.666], [-5.036, 6.231, 5.662], [0.002, 3.563, 6.922], [-1.26, 4.451, 6.92], [-5.036, 7.118, 6.924], [0.003, 7.12, 6.922], [-5.033, 3.56, 6.926], [-2.519, 7.121, 6.922], [-2.519, 3.559, 6.924], [-1.258, 0.89, 6.922], [-6.291, 4.454, 6.921], [-3.776, 4.455, 6.924], [-6.292, 0.893, 6.923], [-3.778, 0.89, 6.924], [-2.514, 6.228, 8.182], [-1.257, 5.342, 8.18], [0.0, 2.667, 8.178], [-7.554, 6.228, 8.183], [-3.773, 5.346, 8.185], [-6.294, 5.347, 8.182], [-5.034, 6.227, 8.186], [-1.258, 1.782, 8.182], [-2.517, 2.668, 8.183], [-5.037, 2.666, 8.187], [-6.296, 1.782, 8.186], [-3.776, 1.785, 8.185], [-6.294, 4.439, 9.41], [-2.518, 0.016, 9.41], [-1.256, 4.434, 9.412], [-1.257, 0.868, 9.408], [0.004, 3.581, 9.405], [-2.518, 3.581, 9.412], [-7.548, 0.018, 9.412], [-6.291, 0.872, 9.416], [-3.776, 0.867, 9.411], [-5.035, 3.586, 9.412], [-3.776, 4.44, 9.418], [-5.034, 0.011, 9.421], [-6.288, 5.053, 10.321], [-0.002, 2.986, 10.324], [-2.534, 6.529, 10.324], [-1.252, 1.462, 10.328], [-2.51, 2.991, 10.332], [-1.252, 5.026, 10.333], [0.005, 6.545, 10.333], [-6.302, 1.467, 10.333], [-5.034, 6.534, 10.338], [-3.786, 5.033, 10.34], [-5.031, 2.979, 10.334], [-3.786, 1.469, 10.336], [-3.45, 1.318, 13.219], [-5.258, 3.102, 13.227], [-7.22, 4.88, 13.237], [-1.482, 6.665, 13.248], [-4.368, 5.776, 13.289], [-0.593, 2.217, 13.302], [-2.459, 4.018, 14.23], [-6.23, 0.456, 14.231], [-3.367, 6.667, 15.693], [-7.139, 3.104, 15.697], [-5.3, 4.908, 15.702], [-1.528, 1.351, 15.707], [-4.331, 2.226, 15.727], [-0.555, 5.786, 15.737], [-2.448, 4.005, 16.899], [-6.226, 0.444, 16.899], [-0.558, 2.227, 18.264], [-4.335, 5.788, 18.261], [-7.164, 4.894, 18.257], [-3.388, 1.334, 18.254], [-1.509, 6.669, 18.26], [-5.284, 3.108, 18.258], [-2.449, 4.008, 19.5], [-6.226, 0.446, 19.5], [-0.555, 5.787, 20.83], [-4.332, 2.226, 20.828], [-5.281, 4.906, 20.827], [-1.504, 1.345, 20.827], [-7.16, 3.114, 20.832], [-3.384, 6.675, 20.83], [-2.446, 4.004, 22.16], [-6.223, 0.443, 22.16], [-0.555, 2.229, 23.395], [-4.33, 5.79, 23.394], [-7.16, 4.899, 23.402], [-3.384, 1.337, 23.402], [-1.504, 6.673, 23.401], [-5.281, 3.112, 23.401], [-2.446, 4.009, 24.758], [-6.223, 0.449, 24.76]]}, "structure_relaxed_in_r2scan": {"lattice_angstrom": [[0.0, 7.121, 0.0], [-7.553, 0.0, 0.0], [-3.158, 1.732, 41.335]], "species": ["Pt", "Pt", "Nb", "Nb", "Nb", "Nb", "Nb", "Nb", "Pt", "Pt", "Nb", "Nb", "Nb", "Nb", "H", "H", "H", "H", "H", "H", "H", "H", "H", "H", "H", "H", "C", "C", "C", "C", "C", "C", "C", "C", "C", "C", "C", "C", "C", "C", "C", "C", "C", "C", "C", "C", "C", "C", "C", "C", "C", "C", "C", "C", "C", "C", "C", "C", "C", "C", "C", "C", "C", "C", "C", "C", "C", "C", "C", "C", "C", "C", "C", "C", "C", "C", "C", "C", "C", "C", "C", "C", "C", "C", "C", "C", "C", "C", "C", "C", "C", "C", "C", "C", "C", "C", "C", "C", "C", "C", "C", "C", "C", "C", "C", "C", "C", "C", "C", "C", "C", "C", "C", "C", "C", "C", "C", "C", "C", "C", "C", "C", "C", "C", "C", "C", "C", "C", "C", "C", "C", "C", "C", "C", "C", "C", "C", "C", "C", "C", "C", "C", "C", "C", "C", "C", "C", "C", "C", "C", "C", "C", "C", "C", "C", "C", "C", "C", "C", "C", "C", "C", "C", "C", "C", "C", "C", "C", "C", "C", "C", "C", "C", "C", "C", "C", "C", "C", "C", "C", "C", "C", "C", "C", "C", "C", "C", "C", "C", "C", "C", "C", "C", "C", "C", "C", "C", "C", "C", "C", "C", "C", "C", "C", "C", "C", "C", "C", "C", "C", "C", "C", "C", "C", "C", "C", "C", "C", "H", "H", "H", "H", "H", "H", "H", "H", "H", "H", "H", "H", "Nb", "Nb", "Nb", "Nb", "Pt", "Pt", "Nb", "Nb", "Nb", "Nb", "Nb", "Nb", "Pt", "Pt", "Nb", "Nb", "Pt", "Pt", "Nb", "Nb", "Nb", "Nb", "Nb", "Nb", "Pt", "Pt", "Nb", "Nb", "Nb", "Nb", "Nb", "Nb", "Pt", "Pt", "Nb", "Nb", "Nb", "Nb", "Nb", "Nb"], "cartesian_positions_angstrom": [[-1.19, 0.502, -15.47], [-4.965, 4.065, -15.473], [-3.975, 1.357, -15.524], [-0.198, 4.918, -15.526], [-2.132, 3.146, -15.525], [-5.908, 6.707, -15.529], [-6.851, 2.275, -14.022], [-3.073, 5.836, -14.018], [-1.17, 4.021, -13.126], [-4.947, 0.451, -13.127], [-2.068, 1.386, -12.916], [-5.857, 4.937, -12.919], [-4.04, 3.108, -13.106], [-0.254, 6.675, -13.1], [-5.027, 6.803, -10.334], [-1.266, 4.767, -10.338], [-0.003, 3.229, -10.341], [-0.001, 6.8, -10.346], [-6.291, 1.211, -10.343], [-6.298, 4.759, -10.345], [-5.037, 3.225, -10.347], [-2.522, 6.783, -10.346], [-1.249, 1.206, -10.348], [-3.771, 4.776, -10.342], [-2.514, 3.244, -10.332], [-3.786, 1.201, -10.333], [-5.031, 6.211, -9.413], [0.002, 2.648, -9.415], [-7.556, 6.203, -9.418], [-6.295, 1.791, -9.417], [-6.292, 5.361, -9.414], [-1.263, 5.352, -9.413], [-2.519, 6.206, -9.414], [-3.776, 5.354, -9.41], [-2.518, 2.648, -9.41], [-5.036, 2.642, -9.412], [-1.258, 1.8, -9.414], [-3.776, 1.793, -9.409], [-5.036, -0.002, -8.182], [-7.552, -0.0, -8.19], [-2.515, 3.56, -8.182], [-7.554, 3.558, -8.185], [-3.775, 4.441, -8.183], [-6.295, 4.442, -8.187], [-5.035, 3.559, -8.188], [-2.52, -0.002, -8.187], [-6.293, 0.883, -8.185], [-1.26, 0.88, -8.189], [-3.777, 0.882, -8.182], [-1.257, 4.444, -8.182], [-5.033, 6.229, -6.922], [-7.553, 2.667, -6.923], [-5.037, 2.667, -6.922], [0.002, 6.23, -6.924], [-6.293, 5.34, -6.925], [-2.516, 6.229, -6.922], [-2.517, 2.666, -6.921], [-1.258, 1.776, -6.925], [-3.778, 1.777, -6.922], [-1.257, 5.339, -6.923], [-3.774, 5.338, -6.923], [-6.295, 1.776, -6.924], [-6.295, 4.448, -5.667], [-5.035, -0.002, -5.664], [-1.258, 4.449, -5.665], [-7.552, -0.001, -5.665], [-0.0, 3.558, -5.666], [-3.776, 4.449, -5.664], [-5.036, 3.56, -5.666], [-3.776, 0.888, -5.663], [-1.258, 0.888, -5.665], [-6.293, 0.889, -5.665], [-2.517, -0.002, -5.665], [-2.518, 3.559, -5.665], [-6.296, 5.34, -4.408], [-5.037, 6.23, -4.405], [-7.553, 2.67, -4.406], [-5.034, 2.671, -4.406], [-7.554, 6.23, -4.405], [-1.259, 5.34, -4.407], [-1.258, 1.78, -4.406], [-3.778, 5.34, -4.406], [-6.293, 1.78, -4.406], [-2.518, 6.23, -4.405], [-2.516, 2.67, -4.406], [-3.776, 1.78, -4.406], [0.0, 0.0, -3.147], [-1.259, 4.451, -3.147], [0.0, 3.561, -3.147], [-1.259, 0.89, -3.147], [-5.036, 0.0, -3.147], [-6.294, 4.451, -3.147], [-5.036, 3.561, -3.147], [-6.294, 0.89, -3.147], [-2.518, 0.0, -3.147], [-3.777, 4.451, -3.147], [-2.518, 3.561, -3.147], [-3.777, 0.89, -3.147], [-6.294, 1.78, -1.888], [0.0, 6.231, -1.888], [-6.294, 5.341, -1.888], [0.0, 2.67, -1.888], [-3.777, 1.78, -1.888], [-5.036, 6.231, -1.888], [-3.777, 5.341, -1.888], [-5.036, 2.67, -1.888], [-1.259, 1.78, -1.888], [-2.518, 6.231, -1.888], [-1.259, 5.341, -1.888], [-2.518, 2.67, -1.888], [-5.036, 3.561, -0.629], [-6.294, 0.89, -0.629], [-5.036, 0.0, -0.629], [-6.294, 4.451, -0.629], [-2.518, 3.561, -0.629], [-3.777, 0.89, -0.629], [-2.518, 0.0, -0.629], [-3.777, 4.451, -0.629], [0.0, 3.561, -0.629], [-1.259, 0.89, -0.629], [0.0, 0.0, -0.629], [-1.259, 4.451, -0.629], [-3.777, 5.341, 0.629], [-5.036, 2.67, 0.629], [-3.777, 1.78, 0.629], [-5.036, 6.231, 0.629], [-1.259, 5.341, 0.629], [-2.518, 2.67, 0.629], [-1.259, 1.78, 0.629], [-2.518, 6.231, 0.629], [-6.294, 5.341, 0.629], [-7.553, 2.67, 0.629], [-6.294, 1.78, 0.629], [-7.553, 6.231, 0.629], [-2.518, 0.0, 1.888], [-3.777, 4.451, 1.888], [-2.518, 3.561, 1.888], [-3.777, 0.89, 1.888], [0.0, 0.0, 1.888], [-1.259, 4.451, 1.888], [0.0, 3.561, 1.888], [-1.259, 0.89, 1.888], [-5.036, 0.0, 1.888], [-6.294, 4.451, 1.888], [-5.036, 3.561, 1.888], [-6.294, 0.89, 1.888], [-1.259, 1.78, 3.147], [-2.518, 6.231, 3.147], [-1.259, 5.341, 3.147], [-2.518, 2.67, 3.147], [-6.294, 1.78, 3.147], [-7.553, 6.231, 3.147], [-6.294, 5.341, 3.147], [-7.553, 2.67, 3.147], [-3.777, 1.78, 3.147], [-5.036, 6.231, 3.147], [-3.777, 5.341, 3.147], [-5.036, 2.67, 3.147], [-7.554, 3.561, 4.406], [0.0, -0.0, 4.407], [-6.295, 4.45, 4.406], [-3.777, 4.451, 4.406], [-1.26, 4.451, 4.406], [-1.258, 0.89, 4.406], [-2.518, 3.561, 4.406], [-3.777, 0.89, 4.406], [-6.295, 0.891, 4.406], [-5.036, 3.561, 4.406], [-2.518, 0.0, 4.406], [-5.037, 0.0, 4.406], [-7.555, 2.671, 5.664], [-6.292, 5.34, 5.666], [0.003, 6.23, 5.666], [-6.296, 1.781, 5.666], [-1.257, 5.34, 5.666], [-2.52, 2.67, 5.665], [-3.775, 5.341, 5.665], [-5.037, 2.671, 5.666], [-2.516, 6.231, 5.665], [-1.261, 1.78, 5.664], [-3.779, 1.78, 5.666], [-5.033, 6.231, 5.665], [0.0, 3.559, 6.923], [-1.258, 4.45, 6.925], [-5.038, 7.12, 6.924], [-0.001, 7.12, 6.924], [-5.035, 3.56, 6.926], [-2.518, 7.121, 6.924], [-2.518, 3.56, 6.923], [-1.259, 0.89, 6.922], [-6.294, 4.451, 6.925], [-3.776, 4.452, 6.924], [-6.296, 0.891, 6.924], [-3.779, 0.888, 6.925], [-2.52, 6.227, 8.185], [-1.261, 5.344, 8.188], [0.001, 2.667, 8.184], [-7.555, 6.227, 8.187], [-3.778, 5.343, 8.186], [-6.296, 5.345, 8.188], [-5.036, 6.227, 8.185], [-1.258, 1.784, 8.182], [-2.516, 2.668, 8.187], [-5.034, 2.667, 8.191], [-6.293, 1.784, 8.186], [-3.774, 1.784, 8.19], [-6.298, 4.429, 9.416], [-2.515, 0.02, 9.414], [-1.257, 4.43, 9.414], [-1.258, 0.876, 9.412], [-0.001, 3.574, 9.416], [-2.516, 3.58, 9.416], [-7.554, 0.022, 9.412], [-6.296, 0.874, 9.418], [-3.779, 0.863, 9.415], [-5.035, 3.584, 9.418], [-3.775, 4.434, 9.417], [-5.041, 0.015, 9.417], [-6.289, 5.026, 10.343], [-0.006, 2.981, 10.337], [-2.52, 6.547, 10.338], [-1.252, 1.465, 10.335], [-2.511, 3.001, 10.344], [-1.261, 5.012, 10.345], [-0.001, 6.564, 10.345], [-6.301, 1.455, 10.344], [-5.041, 6.551, 10.34], [-3.775, 5.018, 10.342], [-5.034, 2.991, 10.347], [-3.785, 1.462, 10.346], [-3.425, 1.32, 12.984], [-5.237, 3.152, 13.168], [-7.198, 4.882, 12.984], [-1.46, 6.717, 13.171], [-4.312, 5.801, 13.19], [-0.534, 2.242, 13.192], [-2.426, 3.972, 14.083], [-6.201, 0.41, 14.086], [-3.378, 6.672, 15.596], [-7.154, 3.113, 15.595], [-5.311, 4.901, 15.591], [-1.535, 1.341, 15.59], [-4.321, 2.194, 15.539], [-0.545, 5.754, 15.538], [-2.447, 4.0, 16.808], [-6.225, 0.439, 16.808], [-0.553, 2.214, 18.163], [-4.329, 5.774, 18.163], [-7.169, 4.885, 18.119], [-3.392, 1.324, 18.119], [-1.494, 6.67, 18.089], [-5.27, 3.11, 18.09], [-2.443, 3.999, 19.385], [-6.219, 0.439, 19.386], [-0.554, 5.776, 20.702], [-4.331, 2.216, 20.703], [-5.282, 4.885, 20.698], [-1.505, 1.324, 20.698], [-7.157, 3.102, 20.705], [-3.381, 6.664, 20.706], [-2.445, 3.995, 22.018], [-6.222, 0.434, 22.019], [-0.56, 2.216, 23.24], [-4.338, 5.776, 23.241], [-7.172, 4.88, 23.311], [-3.395, 1.321, 23.312], [-1.498, 6.665, 23.286], [-5.274, 3.105, 23.288], [-2.44, 3.989, 24.594], [-6.217, 0.429, 24.596]]}}, {"contact_face": "(100)", "contact_strains_percent": [3.3, -2.6], "area_angstrom2": 53.8, "formula": "C180H24Nb40Pt14", "electron_barrier_eV": 4.85, "hole_barrier_eV": 0.45, "interface_energy_J_per_m2": 1.55, "k_mesh": [6, 4, 1], "largest_force_eV_per_angstrom": 0.183, "relaxation_settled": true, "thickest_mixed_layer_angstrom": 0.0, "contact_atoms": 54, "contact_atoms_over_3.6_angstrom_from_the_semiconductors": 54, "structure_from_the_learned_potential": {"lattice_angstrom": [[5.035, 0.0, 0.0], [0.0, 10.682, 0.0], [1.029, 0.097, 40.712]], "species": ["Pt", "Pt", "Nb", "Nb", "Nb", "Nb", "Nb", "Nb", "Pt", "Pt", "Nb", "Nb", "Nb", "Nb", "H", "H", "H", "H", "H", "H", "H", "H", "H", "H", "H", "H", "C", "C", "C", "C", "C", "C", "C", "C", "C", "C", "C", "C", "C", "C", "C", "C", "C", "C", "C", "C", "C", "C", "C", "C", "C", "C", "C", "C", "C", "C", "C", "C", "C", "C", "C", "C", "C", "C", "C", "C", "C", "C", "C", "C", "C", "C", "C", "C", "C", "C", "C", "C", "C", "C", "C", "C", "C", "C", "C", "C", "C", "C", "C", "C", "C", "C", "C", "C", "C", "C", "C", "C", "C", "C", "C", "C", "C", "C", "C", "C", "C", "C", "C", "C", "C", "C", "C", "C", "C", "C", "C", "C", "C", "C", "C", "C", "C", "C", "C", "C", "C", "C", "C", "C", "C", "C", "C", "C", "C", "C", "C", "C", "C", "C", "C", "C", "C", "C", "C", "C", "C", "C", "C", "C", "C", "C", "C", "C", "C", "C", "C", "C", "C", "C", "C", "C", "C", "C", "C", "C", "C", "C", "C", "C", "C", "C", "C", "C", "C", "C", "C", "C", "C", "C", "C", "C", "C", "C", "C", "C", "C", "C", "C", "C", "C", "C", "C", "C", "C", "C", "C", "C", "C", "C", "C", "C", "C", "C", "C", "C", "H", "H", "H", "H", "H", "H", "H", "H", "H", "H", "H", "H", "Nb", "Nb", "Nb", "Nb", "Pt", "Pt", "Nb", "Nb", "Nb", "Nb", "Nb", "Nb", "Pt", "Pt", "Nb", "Nb", "Pt", "Pt", "Nb", "Nb", "Nb", "Nb", "Nb", "Nb", "Nb", "Nb", "Nb", "Nb", "Pt", "Pt", "Nb", "Nb", "Pt", "Pt", "Nb", "Nb", "Nb", "Nb", "Nb", "Nb"], "cartesian_positions_angstrom": [[3.191, 7.596, -14.637], [3.191, 2.255, -14.631], [4.448, 4.923, -14.598], [4.445, 10.267, -14.598], [1.949, 4.924, -14.597], [1.947, 10.267, -14.598], [0.67, 7.578, -13.135], [0.671, 2.237, -13.13], [0.65, 4.905, -12.186], [0.661, 10.233, -12.186], [3.172, 6.293, -12.141], [3.174, 8.894, -12.138], [3.18, 0.951, -12.133], [3.168, 3.554, -12.129], [1.259, 5.024, -9.077], [0.01, 10.112, -9.079], [3.778, 8.585, -9.071], [-0.002, 2.986, -9.067], [2.512, 6.544, -9.076], [3.778, 1.468, -9.074], [2.517, 2.979, -9.071], [3.792, 5.032, -9.064], [1.26, 8.588, -9.071], [1.267, 1.461, -9.077], [0.008, 6.539, -9.071], [2.51, 10.104, -9.068], [1.26, 4.433, -8.155], [0.001, 7.133, -8.153], [1.258, 7.991, -8.156], [3.78, 0.869, -8.155], [0.002, 3.578, -8.148], [3.778, 7.988, -8.151], [3.781, 4.432, -8.149], [2.518, 7.138, -8.154], [0.005, 0.018, -8.155], [1.263, 0.872, -8.156], [2.52, 3.581, -8.153], [2.521, 0.018, -8.15], [1.262, 5.344, -6.924], [3.779, 8.903, -6.924], [2.52, 9.787, -6.922], [1.261, 8.901, -6.924], [2.521, 6.227, -6.923], [3.781, 1.782, -6.926], [3.78, 5.343, -6.924], [2.521, 2.666, -6.925], [0.003, 6.227, -6.921], [0.003, 9.787, -6.925], [0.006, 2.664, -6.922], [1.263, 1.78, -6.927], [1.259, 4.45, -5.664], [2.517, 3.56, -5.665], [3.778, 8.01, -5.664], [1.26, 8.009, -5.663], [2.519, 7.121, -5.664], [2.522, 0.001, -5.662], [0.001, 3.559, -5.662], [3.776, 4.45, -5.663], [1.262, 0.891, -5.666], [3.78, 0.892, -5.664], [0.003, 10.682, -5.664], [0.001, 7.118, -5.661], [5.032, 2.67, -4.403], [2.517, 9.793, -4.403], [2.514, 2.671, -4.406], [1.256, 1.778, -4.406], [3.773, 1.78, -4.404], [3.777, 5.34, -4.403], [1.26, 8.901, -4.405], [1.261, 5.34, -4.406], [0.001, 6.229, -4.402], [2.519, 6.232, -4.406], [3.775, 8.901, -4.406], [-0.0, 9.79, -4.405], [0.0, 7.121, -3.147], [3.777, 4.451, -3.147], [0.0, 0.0, -3.147], [3.777, 8.011, -3.147], [0.0, 3.561, -3.147], [3.777, 0.89, -3.147], [2.518, 7.121, -3.147], [1.259, 4.451, -3.147], [2.518, 0.0, -3.147], [1.259, 8.011, -3.147], [2.518, 3.561, -3.147], [1.259, 0.89, -3.147], [1.259, 8.902, -1.888], [0.0, 6.231, -1.888], [1.259, 1.78, -1.888], [0.0, 9.792, -1.888], [1.259, 5.341, -1.888], [0.0, 2.67, -1.888], [3.777, 8.902, -1.888], [2.518, 6.231, -1.888], [3.777, 1.78, -1.888], [2.518, 9.792, -1.888], [3.777, 5.341, -1.888], [2.518, 2.67, -1.888], [2.518, 0.0, -0.629], [1.259, 8.011, -0.629], [2.518, 3.561, -0.629], [1.259, 0.89, -0.629], [2.518, 7.121, -0.629], [1.259, 4.451, -0.629], [0.0, 0.0, -0.629], [3.777, 8.011, -0.629], [0.0, 3.561, -0.629], [3.777, 0.89, -0.629], [0.0, 7.121, -0.629], [3.777, 4.451, -0.629], [3.777, 1.78, 0.629], [2.518, 9.792, 0.629], [3.777, 5.341, 0.629], [2.518, 2.67, 0.629], [3.777, 8.902, 0.629], [2.518, 6.231, 0.629], [1.259, 1.78, 0.629], [0.0, 9.792, 0.629], [1.259, 5.341, 0.629], [0.0, 2.67, 0.629], [1.259, 8.902, 0.629], [0.0, 6.231, 0.629], [0.0, 3.561, 1.888], [3.777, 0.89, 1.888], [0.0, 7.121, 1.888], [3.777, 4.451, 1.888], [0.0, 0.0, 1.888], [3.777, 8.011, 1.888], [2.518, 3.561, 1.888], [1.259, 0.89, 1.888], [2.518, 7.121, 1.888], [1.259, 4.451, 1.888], [2.518, 0.0, 1.888], [1.259, 8.011, 1.888], [1.259, 5.341, 3.147], [0.0, 2.67, 3.147], [1.259, 8.902, 3.147], [0.0, 6.231, 3.147], [1.259, 1.78, 3.147], [0.0, 9.792, 3.147], [3.777, 5.341, 3.147], [2.518, 2.67, 3.147], [3.777, 8.902, 3.147], [2.518, 6.231, 3.147], [3.777, 1.78, 3.147], [2.518, 9.792, 3.147], [1.258, 4.45, 4.403], [1.259, 8.011, 4.402], [2.518, 7.123, 4.403], [3.777, 8.012, 4.403], [-0.002, 3.563, 4.403], [3.776, 0.89, 4.403], [2.516, 3.561, 4.403], [1.258, 0.891, 4.404], [2.517, 0.002, 4.404], [-0.0, 0.002, 4.402], [-0.0, 7.124, 4.402], [3.774, 4.45, 4.403], [2.517, 6.231, 5.66], [1.258, 1.782, 5.662], [3.773, 8.902, 5.661], [-0.001, 2.671, 5.659], [3.776, 1.781, 5.661], [1.257, 5.342, 5.66], [1.256, 8.902, 5.659], [-0.004, 9.792, 5.659], [2.515, 9.792, 5.66], [2.518, 2.671, 5.661], [3.775, 5.341, 5.66], [-0.002, 6.231, 5.659], [-0.005, 10.681, 6.918], [3.77, 0.888, 6.919], [-0.001, 3.56, 6.918], [2.511, -0.001, 6.919], [1.254, 0.89, 6.918], [2.514, 7.121, 6.918], [3.773, 8.011, 6.919], [1.256, 8.013, 6.919], [2.515, 3.561, 6.919], [3.775, 4.45, 6.917], [1.256, 4.452, 6.919], [-0.003, 7.121, 6.919], [1.258, 8.904, 8.18], [1.255, 1.784, 8.176], [3.772, 1.782, 8.178], [-0.005, 2.667, 8.176], [2.515, 2.667, 8.176], [-0.001, 9.787, 8.175], [2.516, 9.788, 8.178], [3.775, 8.905, 8.179], [3.772, 5.345, 8.176], [2.514, 6.23, 8.178], [1.257, 5.344, 8.181], [-0.003, 6.227, 8.178], [0.0, 0.017, 9.402], [1.256, 0.87, 9.402], [3.772, 4.43, 9.4], [3.776, 0.864, 9.402], [-0.004, 3.58, 9.403], [2.514, 0.019, 9.405], [1.259, 7.994, 9.41], [3.774, 7.99, 9.405], [2.514, 3.579, 9.404], [1.256, 4.431, 9.41], [-0.0, 7.142, 9.407], [2.517, 7.139, 9.408], [3.762, 5.031, 10.314], [0.014, 10.105, 10.32], [1.26, 1.456, 10.323], [1.26, 8.588, 10.328], [-0.005, 2.985, 10.324], [3.777, 1.462, 10.324], [2.521, 2.991, 10.325], [3.772, 8.588, 10.326], [2.5, 10.116, 10.33], [0.003, 6.548, 10.329], [1.26, 5.014, 10.338], [2.512, 6.545, 10.326], [4.201, 1.044, 13.378], [4.204, 8.985, 13.377], [4.204, 3.642, 13.378], [4.208, 6.392, 13.389], [1.679, 4.987, 13.424], [1.677, 10.313, 13.431], [1.708, 2.329, 14.374], [1.711, 7.668, 14.377], [2.98, 5.018, 15.836], [2.983, 10.362, 15.84], [0.444, 5.017, 15.842], [0.445, 10.361, 15.844], [4.228, 2.348, 15.881], [4.229, 7.692, 15.885], [1.707, 2.347, 17.055], [1.708, 7.687, 17.057], [1.707, 10.36, 18.404], [1.708, 5.019, 18.403], [4.223, 3.684, 18.412], [4.224, 9.025, 18.416], [4.221, 1.018, 18.41], [4.221, 6.358, 18.41], [1.705, 2.352, 19.638], [1.705, 7.693, 19.639], [0.449, 10.363, 20.976], [0.449, 5.021, 20.975], [2.971, 10.359, 20.978], [2.971, 5.017, 20.977], [4.224, 2.346, 20.98], [4.224, 7.687, 20.979], [1.702, 2.353, 22.316], [1.702, 7.694, 22.315], [1.704, 10.362, 23.549], [1.704, 5.021, 23.549], [4.22, 3.685, 23.543], [4.22, 9.026, 23.541], [4.218, 1.019, 23.548], [4.218, 6.359, 23.545], [1.701, 2.349, 24.898], [1.7, 7.69, 24.896]]}, "structure_relaxed_in_r2scan": {"lattice_angstrom": [[5.035, 0.0, 0.0], [0.0, 10.682, 0.0], [1.027, 0.091, 40.637]], "species": ["Pt", "Pt", "Nb", "Nb", "Nb", "Nb", "Nb", "Nb", "Pt", "Pt", "Nb", "Nb", "Nb", "Nb", "H", "H", "H", "H", "H", "H", "H", "H", "H", "H", "H", "H", "C", "C", "C", "C", "C", "C", "C", "C", "C", "C", "C", "C", "C", "C", "C", "C", "C", "C", "C", "C", "C", "C", "C", "C", "C", "C", "C", "C", "C", "C", "C", "C", "C", "C", "C", "C", "C", "C", "C", "C", "C", "C", "C", "C", "C", "C", "C", "C", "C", "C", "C", "C", "C", "C", "C", "C", "C", "C", "C", "C", "C", "C", "C", "C", "C", "C", "C", "C", "C", "C", "C", "C", "C", "C", "C", "C", "C", "C", "C", "C", "C", "C", "C", "C", "C", "C", "C", "C", "C", "C", "C", "C", "C", "C", "C", "C", "C", "C", "C", "C", "C", "C", "C", "C", "C", "C", "C", "C", "C", "C", "C", "C", "C", "C", "C", "C", "C", "C", "C", "C", "C", "C", "C", "C", "C", "C", "C", "C", "C", "C", "C", "C", "C", "C", "C", "C", "C", "C", "C", "C", "C", "C", "C", "C", "C", "C", "C", "C", "C", "C", "C", "C", "C", "C", "C", "C", "C", "C", "C", "C", "C", "C", "C", "C", "C", "C", "C", "C", "C", "C", "C", "C", "C", "C", "C", "C", "C", "C", "C", "C", "H", "H", "H", "H", "H", "H", "H", "H", "H", "H", "H", "H", "Nb", "Nb", "Nb", "Nb", "Pt", "Pt", "Nb", "Nb", "Nb", "Nb", "Nb", "Nb", "Pt", "Pt", "Nb", "Nb", "Pt", "Pt", "Nb", "Nb", "Nb", "Nb", "Nb", "Nb", "Nb", "Nb", "Nb", "Nb", "Pt", "Pt", "Nb", "Nb", "Pt", "Pt", "Nb", "Nb", "Nb", "Nb", "Nb", "Nb"], "cartesian_positions_angstrom": [[3.191, 7.594, -14.515], [3.192, 2.254, -14.509], [4.432, 4.922, -14.566], [4.431, 10.266, -14.565], [1.954, 4.922, -14.566], [1.953, 10.267, -14.569], [0.673, 7.591, -13.029], [0.674, 2.251, -13.026], [0.658, 4.92, -12.157], [0.675, 10.26, -12.158], [3.18, 6.29, -12.034], [3.192, 8.908, -12.039], [3.194, 0.961, -12.023], [3.181, 3.559, -12.022], [1.243, 5.025, -9.072], [0.01, 10.112, -9.08], [3.782, 8.584, -9.076], [0.01, 2.994, -9.077], [2.507, 6.551, -9.074], [3.784, 1.462, -9.079], [2.508, 2.984, -9.075], [3.779, 5.026, -9.074], [1.248, 8.581, -9.081], [1.246, 1.457, -9.08], [0.002, 6.555, -9.083], [2.509, 10.107, -9.075], [1.256, 4.434, -8.152], [-0.002, 7.14, -8.158], [1.255, 7.996, -8.158], [3.777, 0.868, -8.155], [-0.001, 3.58, -8.153], [3.775, 7.992, -8.151], [3.773, 4.431, -8.152], [2.514, 7.143, -8.149], [-0.0, 0.016, -8.157], [1.255, 0.872, -8.156], [2.513, 3.579, -8.151], [2.515, 0.018, -8.152], [1.254, 5.346, -6.923], [3.773, 8.904, -6.925], [2.511, 9.783, -6.928], [1.251, 8.902, -6.925], [2.512, 6.23, -6.923], [3.776, 1.781, -6.927], [3.772, 5.348, -6.927], [2.516, 2.662, -6.925], [-0.004, 6.232, -6.925], [-0.004, 9.789, -6.924], [-0.002, 2.665, -6.926], [1.255, 1.782, -6.927], [1.257, 4.451, -5.662], [2.517, 3.561, -5.668], [3.776, 8.014, -5.662], [1.259, 8.012, -5.664], [2.518, 7.12, -5.659], [2.513, -0.004, -5.666], [-0.002, 3.56, -5.667], [3.776, 4.452, -5.667], [1.257, 0.89, -5.665], [3.771, 0.887, -5.667], [-0.003, 10.683, -5.663], [-0.0, 7.124, -5.665], [5.033, 2.674, -4.407], [2.519, 9.792, -4.404], [2.515, 2.672, -4.407], [1.256, 1.78, -4.406], [3.775, 1.778, -4.409], [3.782, 5.338, -4.407], [1.261, 8.9, -4.405], [1.26, 5.342, -4.404], [0.002, 6.235, -4.407], [2.522, 6.228, -4.402], [3.779, 8.902, -4.403], [0.003, 9.792, -4.406], [0.0, 7.121, -3.147], [3.777, 4.451, -3.147], [0.0, 0.0, -3.147], [3.777, 8.011, -3.147], [0.0, 3.561, -3.147], [3.777, 0.89, -3.147], [2.518, 7.121, -3.147], [1.259, 4.451, -3.147], [2.518, 0.0, -3.147], [1.259, 8.011, -3.147], [2.518, 3.561, -3.147], [1.259, 0.89, -3.147], [1.259, 8.902, -1.888], [0.0, 6.231, -1.888], [1.259, 1.78, -1.888], [0.0, 9.792, -1.888], [1.259, 5.341, -1.888], [0.0, 2.67, -1.888], [3.777, 8.902, -1.888], [2.518, 6.231, -1.888], [3.777, 1.78, -1.888], [2.518, 9.792, -1.888], [3.777, 5.341, -1.888], [2.518, 2.67, -1.888], [2.518, 0.0, -0.629], [1.259, 8.011, -0.629], [2.518, 3.561, -0.629], [1.259, 0.89, -0.629], [2.518, 7.121, -0.629], [1.259, 4.451, -0.629], [0.0, 0.0, -0.629], [3.777, 8.011, -0.629], [0.0, 3.561, -0.629], [3.777, 0.89, -0.629], [0.0, 7.121, -0.629], [3.777, 4.451, -0.629], [3.777, 1.78, 0.629], [2.518, 9.792, 0.629], [3.777, 5.341, 0.629], [2.518, 2.67, 0.629], [3.777, 8.902, 0.629], [2.518, 6.231, 0.629], [1.259, 1.78, 0.629], [0.0, 9.792, 0.629], [1.259, 5.341, 0.629], [0.0, 2.67, 0.629], [1.259, 8.902, 0.629], [0.0, 6.231, 0.629], [0.0, 3.561, 1.888], [3.777, 0.89, 1.888], [0.0, 7.121, 1.888], [3.777, 4.451, 1.888], [0.0, 0.0, 1.888], [3.777, 8.011, 1.888], [2.518, 3.561, 1.888], [1.259, 0.89, 1.888], [2.518, 7.121, 1.888], [1.259, 4.451, 1.888], [2.518, 0.0, 1.888], [1.259, 8.011, 1.888], [1.259, 5.341, 3.147], [0.0, 2.67, 3.147], [1.259, 8.902, 3.147], [0.0, 6.231, 3.147], [1.259, 1.78, 3.147], [0.0, 9.792, 3.147], [3.777, 5.341, 3.147], [2.518, 2.67, 3.147], [3.777, 8.902, 3.147], [2.518, 6.231, 3.147], [3.777, 1.78, 3.147], [2.518, 9.792, 3.147], [1.258, 4.45, 4.405], [1.26, 8.012, 4.406], [2.52, 7.12, 4.406], [3.778, 8.013, 4.404], [-0.002, 3.559, 4.407], [3.781, 0.892, 4.407], [2.517, 3.56, 4.404], [1.263, 0.891, 4.405], [2.522, -0.002, 4.407], [0.004, -0.002, 4.406], [0.001, 7.121, 4.405], [3.775, 4.453, 4.406], [2.522, 6.231, 5.666], [1.266, 1.78, 5.665], [3.776, 8.9, 5.666], [0.008, 2.67, 5.668], [3.782, 1.783, 5.667], [1.264, 5.339, 5.666], [1.258, 8.902, 5.666], [-0.001, 9.792, 5.667], [2.517, 9.792, 5.669], [2.522, 2.673, 5.666], [3.782, 5.343, 5.665], [0.006, 6.232, 5.666], [0.003, 10.682, 6.926], [3.781, 0.892, 6.927], [0.007, 3.562, 6.926], [2.521, 0.003, 6.927], [1.261, 0.893, 6.926], [2.52, 7.119, 6.926], [3.778, 8.012, 6.927], [1.264, 8.013, 6.926], [2.528, 3.56, 6.926], [3.785, 4.454, 6.924], [1.268, 4.45, 6.928], [0.004, 7.123, 6.924], [1.265, 8.906, 8.185], [1.261, 1.785, 8.188], [3.779, 1.785, 8.188], [0.003, 2.669, 8.188], [2.519, 2.668, 8.188], [0.007, 9.793, 8.189], [2.524, 9.789, 8.185], [3.784, 8.908, 8.187], [3.782, 5.346, 8.186], [2.521, 6.229, 8.188], [1.262, 5.347, 8.186], [0.004, 6.231, 8.186], [0.004, 0.021, 9.42], [1.263, 0.875, 9.416], [3.775, 4.434, 9.416], [3.778, 0.87, 9.416], [0.002, 3.586, 9.416], [2.519, 0.017, 9.415], [1.262, 7.995, 9.416], [3.779, 7.992, 9.412], [2.516, 3.578, 9.418], [1.262, 4.436, 9.414], [0.004, 7.142, 9.415], [2.519, 7.14, 9.418], [3.772, 5.028, 10.34], [0.012, 10.11, 10.343], [1.266, 1.46, 10.34], [1.266, 8.578, 10.341], [0.008, 2.993, 10.34], [3.772, 1.467, 10.342], [2.509, 2.991, 10.34], [3.775, 8.586, 10.336], [2.511, 10.111, 10.338], [0.013, 6.549, 10.34], [1.268, 5.021, 10.338], [2.512, 6.553, 10.342], [4.212, 1.052, 13.301], [4.213, 8.999, 13.32], [4.221, 3.65, 13.304], [4.222, 6.383, 13.316], [1.7, 5.01, 13.439], [1.69, 10.352, 13.44], [1.705, 2.34, 14.31], [1.705, 7.681, 14.311], [2.984, 5.013, 15.85], [2.985, 10.357, 15.85], [0.427, 5.012, 15.848], [0.428, 10.357, 15.85], [4.222, 2.343, 15.792], [4.222, 7.685, 15.799], [1.705, 2.348, 17.054], [1.704, 7.688, 17.054], [1.705, 10.359, 18.409], [1.705, 5.017, 18.409], [4.223, 3.676, 18.371], [4.224, 9.018, 18.372], [4.223, 1.014, 18.372], [4.222, 6.354, 18.373], [1.704, 2.349, 19.634], [1.705, 7.69, 19.633], [0.437, 10.361, 20.964], [0.437, 5.024, 20.959], [2.973, 10.35, 20.96], [2.973, 5.009, 20.965], [4.221, 2.342, 20.962], [4.221, 7.683, 20.963], [1.701, 2.348, 22.291], [1.702, 7.689, 22.292], [1.702, 10.359, 23.514], [1.702, 5.016, 23.514], [4.222, 3.676, 23.552], [4.221, 9.018, 23.551], [4.219, 1.014, 23.552], [4.22, 6.354, 23.552], [1.701, 2.348, 24.87], [1.701, 7.688, 24.87]]}}], "notes_on_the_results": {"notes": ["at hole barriers under 0.59 eV the Fermi level is inside r²SCAN's own valence band, whose holes may hold the barrier up", "the search could add or remove atoms at the chemical potentials given, as if from a reservoir, and the interface energy includes what that gained; had the two crystals been their only source, with pure elements left over, the same cells would give 1.69 J/m², or less if those elements reacted in turn"]}, "run_times": ["structure search with the learned potential PET-MAD, 3 runs (170 to 270 atoms): 1,486 to 1,647 s each on 16 vCPUs (AMD EPYC, Intel Xeon).", "r²SCAN relaxation in our DFT code, 3 runs (170 to 270 atoms): 313 to 1,074 s each on 16 vCPUs (AMD EPYC).", "r²SCAN single point in our DFT code, 3 runs (170 to 270 atoms): 287 to 2,130 s each on 16 vCPUs (AMD EPYC, Intel Xeon)."]}